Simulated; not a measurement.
{"formula": "Y2ScTe", "space_group": "Amm2", "property": "electric field gradients and quadrupole couplings", "method": {"name": "r²SCAN+rVV10", "program": "dft", "known_error": "In our tests on 74 crystals, 83 quadrupole couplings of various elements lay typically 10% from the measured ones, and within 25% four times in five, though small ones can be far off."}, "notes": ["The gradients are for atoms at rest. Vzz is the tensor's principal value of largest size. A coupling is the size of eQVzz/h, for the isotope's tabulated quadrupole moment Q (Stone, IAEA, INDC(NDS)-0833, 2021). A site's number counts its element's sites in the structure's order.", "Spin–orbit coupling is left out, which can move the gradients at and beside Te. In our tests it moved some heavy elements' by next to nothing, and Bi's in Bi₂Se₃ by over half."], "caution": "Some of these results are doubtful; see the notes after them.", "structure": {"cell": {"a": 4.684, "b": 3.952, "c": 11.82}, "sites": [["Y", "2a", 0, 0, 0], ["Y", "2b", 0.5, 0, 0.306], ["Sc", "2a", 0, 0, 0.7282], ["Te", "2b", 0.5, 0, 0.5808]], "relaxed_in": "r²SCAN+rVV10", "starting_structure": "a calculated one from the Alexandria database"}, "values": {"sites": {"Y1": {"Vzz_1e21_V_per_m2": -6.92, "asymmetry": 0.09}, "Y2": {"Vzz_1e21_V_per_m2": 4.44, "asymmetry": 0.87}, "Sc": {"Vzz_1e21_V_per_m2": 2.65, "asymmetry": 0.32, "Vzz_axis": "along a", "isotope": "45Sc", "quadrupole_coupling_size_MHz": 14.1, "highest_NQR_line_MHz": 2.99}, "Te": {"Vzz_1e21_V_per_m2": -8.03, "asymmetry": 0.09}}}, "ground_state": {"method": "r²SCAN+rVV10", "program": "dft", "energy_above_hull_meV_per_atom": 87, "magnetic_order": "none"}, "notes_on_the_results": {"notes": ["At Y1, Y2 and Te, a coarser mesh of k-points may change the gradient by up to a quarter, or by 0.04 × 10²¹ V/m² where it is small.", "Where the asymmetry is near 1, Vzz's sign and axis say little."]}, "run_times": {"this_property": ["r²SCAN+rVV10 single point with electric field gradients, 2 runs (4 atoms): 18 s (3,600 k-points) and 43 s (9,408 k-points) on 16 vCPUs (AMD EPYC)."]}}